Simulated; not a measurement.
{"formula": "RbNaAgBi", "space_group": "P2_1/m", "property": "orbital make-up of the electronic states", "method": {"name": "r²SCAN+rVV10, with Löwdin's projections of the states", "program": "our DFT code", "known_error": "In our tests on 61 crystals, our DFT code and VASP agreed within 0.05 eV on a centre and 1 point on a share nine times in ten, but another choice of orbitals often changes a share by 10 to 60% of itself, and typically moves a centre by 0.1 eV, or by 0.3 for an early metal's d and 0.7 for a metal's p."}, "notes": ["Our DFT code projects the states on free atoms' orbitals, made orthogonal by Löwdin's method, and our own script averages over energy, so counts and shares are approximate.", "A shell's centre is the mean energy of the middle 80% of its filled states, over all its element's atoms, and its marks are the means around their 10% and 90% points. Its count includes its share of the bonds, so a formally empty shell has one too.", "Energies are from the valence-band top, and states are counted down to −12 eV, or −17 for Rb 4p, Bi 6s and Bi 6p. A shell may have gaps between its marks, so its centre is a mean and needn't be a level. Weight in a distant band can pull a mark far out, and the centre too.", "The shares of the highest filled and the lowest empty state are means over any states that are degenerate with them. Those within 0.3 eV can differ, since a flatter band nearby can outweigh that state.", "These states are calculated without spin–orbit coupling, which would split Bi 6p and Rb 4p.", "The remaining notes are on the crystal's structure and ground state.", "With spin–orbit coupling a gap in r²SCAN+rVV10 is usually too narrow, so it needn't be nearer the real one than the gap without."], "caution": "Some of these results are doubtful; see the notes after them.", "structure": {"cell": {"a": 5.982, "b": 5.886, "c": 7.592, "beta": 105.35}, "sites": [["Rb", "2e", 0.4233, 0.25, 0.8205], ["Na", "2e", 0.8034, 0.25, 0.5082], ["Ag", "2a", 0, 0, 0], ["Bi", "2e", 0.2261, 0.25, 0.3055]], "relaxed_in": "r²SCAN+rVV10", "starting_structure": "a calculated one from the Open Quantum Materials Database"}, "values": {"filled_shells": {"Rb 4p": {"electrons_per_atom": 6.0, "centre_eV": -12.12, "lower_mark_eV": -12.3, "upper_mark_eV": -12.0}, "Ag 4d": {"electrons_per_atom": 9.9, "centre_eV": -4.21, "lower_mark_eV": -4.8, "upper_mark_eV": -3.6}, "Bi 6s": {"electrons_per_atom": 1.8, "centre_eV": -10.01, "lower_mark_eV": -10.2, "upper_mark_eV": -8.0}, "Bi 6p": {"electrons_per_atom": 4.4, "centre_eV": -1.13, "lower_mark_eV": -3.3, "upper_mark_eV": -0.3}}, "shares_within_0.3_eV_of_the_valence_band_top_percent": {"Bi 6p": 84, "Ag 4d": 5, "the rest": 10}, "shares_within_0.3_eV_of_the_conduction_band_bottom_percent": {"Bi 6p": 7, "Bi 6s": 3, "Ag 4d": 1, "the rest": 89}, "shares_of_the_highest_filled_state_percent": {"Bi 6p": 80, "Ag 4d": 5, "the rest": 15}, "shares_of_the_lowest_empty_state_percent": {"Bi 6s": 5, "Bi 6p": 2, "Ag 4d": 1, "the rest": 92}}, "ground_state": {"method": "r²SCAN+rVV10", "program": "our DFT code", "energy_above_hull_meV_per_atom": 13, "magnetic_order": "none"}, "notes_on_the_results": {"notes": ["The highest energy at which Rb 4p holds most of the states is −11.95 eV, and the next band begins 1.55 eV above that.", "The rest of the states lies in shells that aren't named, such as most elements' outer s, or in no orbital, as between the atoms. At the conduction-band bottom it is so large that the named shells are a poor description. Most metals' empty p shells aren't projected on, so their neighbours' counts and shares take in part of that weight.", "The remaining notes are on the crystal's structure and ground state.", "At its size, the gap in r²SCAN+rVV10 is typically 20 to 40% too narrow, by our tests, and can be under half the real one."]}, "run_times": {"this_property": ["Our DFT code, r²SCAN+rVV10 single point with density of states (8 atoms, 100 k-points, 800-point k-mesh for the density of states): 19 s on 16 vCPUs (AMD EPYC)."]}}